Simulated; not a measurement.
{"series": "the reactions of one O vacancy (at O238, a vacancy of O) in a stack of SiO₂ on Si(001) (model 2), by the reagent", "what_changes": "the reagent", "about": "These values are gathered from the members' own records, and the series may have further members that aren't given here. A pair of members is compared in the methods that have both. The methods disagree on it if two put it in opposite orders, each by more than any stated margin, and it's otherwise too close to tell if one is within that margin. Signs are counted likewise. A percentage is null where the mean size is within the margin. Agreement between methods doesn't show that they're right.", "quantities": [{"quantity": "the barrier from the start, in eV", "methods_and_checks": [{"for": ["H that leaves"], "about": "Plane-wave PAW DFT, with waves that fade out about a cutoff of 510 eV and end at 561, the one k-point (¼, ¼, ¼) and 0.01 eV of Gaussian smearing. A learned potential proposed each route, and r²SCAN and HSE06 each relaxed its ends and its elastic band, unless a member's note says otherwise. The other hybrids are single points on HSE06's path, and the other functionals on r²SCAN's. Each member has its own lowest route, so the partner atoms can differ, as well as what the series changes. A route has a start and an end. Each is this route's own local minimum, with the reactants or the products side by side, and their lowest form can lie well under it. Against 10 measured activation energies of H₂'s reaction with dangling bonds and of the H's loss, with zero-point terms, HSE06 was 0.35 eV off on average (16% of their size). That missed our marks, but beat predicting no change between like cases. The others' mean misses were: HISS 0.36 eV (17%), r²SCAN 0.39 eV (18%). At the Si and Ge of a channel, its barriers counted from H₂ in the gas were on average 0.33 eV too low (21%), and its energies to free an H atom 0.48 eV too high (18%). Some of the measured barriers count from H₂ dissolved in the oxide, which could move that first error by 0.1 eV (6%) either way. Those are all in Si, SiGe, SiC or SiO₂, and no other material's, passivant's or step's energy was checked."}, {"for": ["HCl", "HF", "H₂", "H₂O", "H₂S", "NH₃"], "about": "Plane-wave PAW DFT, with waves that fade out about a cutoff of 510 eV and end at 561, the one k-point (¼, ¼, ¼) and 0.01 eV of Gaussian smearing. A learned potential proposed each route, and r²SCAN and HSE06 each relaxed its ends and its elastic band, unless a member's note says otherwise. The other hybrids are single points on HSE06's path, and the other functionals on r²SCAN's. Each member has its own lowest route, so the partner atoms can differ, as well as what the series changes. A route has a start and an end. Each is this route's own local minimum, with the reactants or the products side by side, and their lowest form can lie well under it. A site alone was relaxed once from the clean stack's structure, with no search for lower forms. Against 10 measured activation energies of H₂'s reaction with dangling bonds and of the H's loss, with zero-point terms, HSE06 was 0.35 eV off on average (16% of their size). That missed our marks, but beat predicting no change between like cases. The others' mean misses were: HISS 0.36 eV (17%), r²SCAN 0.39 eV (18%). At the Si and Ge of a channel, its barriers counted from H₂ in the gas were on average 0.33 eV too low (21%), and its energies to free an H atom 0.48 eV too high (18%). Some of the measured barriers count from H₂ dissolved in the oxide, which could move that first error by 0.1 eV (6%) either way. Those are all in Si, SiGe, SiC or SiO₂, and no other material's, passivant's or step's energy was checked."}], "members": [{"member": "H that leaves", "note": "The step is Si–H–Si → Si–Si + H on a nearby anion, in a cell of charge +1.", "HSE06": 1.67, "HISS": 1.89, "r²SCAN": 1.69}, {"member": "HCl", "note": "The step is Si–Si + HCl → Si–Cl + H–Si. In HSE06 and r²SCAN an atom over 5 Å away moves by over 0.4 Å between the ends, so the energies may include a change in the stack itself.", "HSE06": 1.54, "HISS": 1.66, "r²SCAN": 1.34, "r²SCAN+rVV10": 1.3, "RPBE": 1.5}, {"member": "HF", "note": "The step is Si–Si + HF → Si–F + H–Si. In HSE06 and r²SCAN an atom over 5 Å away moves by over 0.4 Å between the ends, so the energies may include a change in the stack itself.", "HSE06": 1.61, "HISS": 1.76, "r²SCAN": 1.49, "r²SCAN+rVV10": 1.49, "RPBE": 1.38}, {"member": "H₂", "note": "The step is Si–Si + H₂ → Si–H + H–Si. In HSE06 and r²SCAN an atom over 5 Å away moves by over 0.4 Å between the ends, so the energies may include a change in the stack itself. In r²SCAN another route's start, with the reactants placed otherwise, lies 0.14 eV under this one's, so the barrier from there is that much higher.", "HSE06": 2.16, "HISS": 2.35, "r²SCAN": 2.08, "r²SCAN+rVV10": 2.08, "RPBE": 2.01}, {"member": "H₂O", "note": "The step is Si–Si + H₂O → Si–OH + H–Si. In HSE06 and r²SCAN an atom over 5 Å away moves by over 0.4 Å between the ends, so the energies may include a change in the stack itself.", "HSE06": 1.35, "HISS": 1.48, "r²SCAN": 1.29, "r²SCAN+rVV10": 1.27, "RPBE": 1.22}, {"member": "H₂S", "note": "The step is Si–Si + H₂S → Si–SH + H–Si. In HSE06 and r²SCAN an atom over 5 Å away moves by over 0.4 Å between the ends, so the energies may include a change in the stack itself.", "HSE06": 1.19, "HISS": 1.35, "r²SCAN": 1.1, "r²SCAN+rVV10": 1.1, "RPBE": 1.04}, {"member": "NH₃", "note": "The step is Si–Si + NH₃ → Si–NH₂ + H–Si. In HSE06 and r²SCAN the step between the relaxed ends differs from its name, as Si161–N258 also breaks and Si153–N258 also forms. In HSE06 and r²SCAN an atom over 5 Å away moves by over 0.4 Å between the ends, so the energies may include a change in the stack itself.", "HSE06": 1.31, "HISS": 1.39, "r²SCAN": 1.18, "r²SCAN+rVV10": 1.16, "RPBE": 1.13}], "agreement": {"margin": 0.05, "all methods": {"on_each_member's_sign": {"agree": 7, "disagree": 0}, "on_each_pair's_order": {"agree": 17, "disagree": 1, "too_close_to_tell": 3}}, "HISS against HSE06": {"on_each_member's_sign": {"agree": 7, "disagree": 0}, "on_each_pair's_order": {"agree": 19, "disagree": 0, "too_close_to_tell": 2}, "mean_difference": 0.15, "mean_absolute_difference_as_percent_of_the_mean_size": 9.7, "mean_absolute_difference_in_changes_between_members_as_percent_of_their_mean_size": 15.2}, "r²SCAN against HSE06": {"on_each_member's_sign": {"agree": 7, "disagree": 0}, "on_each_pair's_order": {"agree": 19, "disagree": 0, "too_close_to_tell": 2}, "mean_difference": -0.0943, "mean_absolute_difference_as_percent_of_the_mean_size": 6.5, "mean_absolute_difference_in_changes_between_members_as_percent_of_their_mean_size": 21.6}, "r²SCAN+rVV10 against HSE06": {"on_each_member's_sign": {"agree": 6, "disagree": 0}, "on_each_pair's_order": {"agree": 13, "disagree": 0, "too_close_to_tell": 2}, "mean_difference": -0.127, "mean_absolute_difference_as_percent_of_the_mean_size": 8.3, "mean_absolute_difference_in_changes_between_members_as_percent_of_their_mean_size": 17.5}, "RPBE against HSE06": {"on_each_member's_sign": {"agree": 6, "disagree": 0}, "on_each_pair's_order": {"agree": 13, "disagree": 1, "too_close_to_tell": 1}, "mean_difference": -0.147, "mean_absolute_difference_as_percent_of_the_mean_size": 9.6, "mean_absolute_difference_in_changes_between_members_as_percent_of_their_mean_size": 18.5}}}, {"quantity": "the reverse barrier, in eV", "methods_and_checks": [{"for": ["H that leaves"], "about": "Plane-wave PAW DFT, with waves that fade out about a cutoff of 510 eV and end at 561, the one k-point (¼, ¼, ¼) and 0.01 eV of Gaussian smearing. A learned potential proposed each route, and r²SCAN and HSE06 each relaxed its ends and its elastic band, unless a member's note says otherwise. The other hybrids are single points on HSE06's path, and the other functionals on r²SCAN's. Each member has its own lowest route, so the partner atoms can differ, as well as what the series changes. A route has a start and an end. Each is this route's own local minimum, with the reactants or the products side by side, and their lowest form can lie well under it. Against 10 measured activation energies of H₂'s reaction with dangling bonds and of the H's loss, with zero-point terms, HSE06 was 0.35 eV off on average (16% of their size). That missed our marks, but beat predicting no change between like cases. The others' mean misses were: HISS 0.36 eV (17%), r²SCAN 0.39 eV (18%). At the Si and Ge of a channel, its barriers counted from H₂ in the gas were on average 0.33 eV too low (21%), and its energies to free an H atom 0.48 eV too high (18%). Some of the measured barriers count from H₂ dissolved in the oxide, which could move that first error by 0.1 eV (6%) either way. Those are all in Si, SiGe, SiC or SiO₂, and no other material's, passivant's or step's energy was checked."}, {"for": ["HCl", "HF", "H₂", "H₂O", "H₂S", "NH₃"], "about": "Plane-wave PAW DFT, with waves that fade out about a cutoff of 510 eV and end at 561, the one k-point (¼, ¼, ¼) and 0.01 eV of Gaussian smearing. A learned potential proposed each route, and r²SCAN and HSE06 each relaxed its ends and its elastic band, unless a member's note says otherwise. The other hybrids are single points on HSE06's path, and the other functionals on r²SCAN's. Each member has its own lowest route, so the partner atoms can differ, as well as what the series changes. A route has a start and an end. Each is this route's own local minimum, with the reactants or the products side by side, and their lowest form can lie well under it. A site alone was relaxed once from the clean stack's structure, with no search for lower forms. Against 10 measured activation energies of H₂'s reaction with dangling bonds and of the H's loss, with zero-point terms, HSE06 was 0.35 eV off on average (16% of their size). That missed our marks, but beat predicting no change between like cases. The others' mean misses were: HISS 0.36 eV (17%), r²SCAN 0.39 eV (18%). At the Si and Ge of a channel, its barriers counted from H₂ in the gas were on average 0.33 eV too low (21%), and its energies to free an H atom 0.48 eV too high (18%). Some of the measured barriers count from H₂ dissolved in the oxide, which could move that first error by 0.1 eV (6%) either way. Those are all in Si, SiGe, SiC or SiO₂, and no other material's, passivant's or step's energy was checked."}], "members": [{"member": "H that leaves", "note": "The step is Si–H–Si → Si–Si + H on a nearby anion, in a cell of charge +1.", "HSE06": 1.16, "HISS": 1.31, "r²SCAN": 1.03}, {"member": "HCl", "note": "The step is Si–Si + HCl → Si–Cl + H–Si. In HSE06 and r²SCAN an atom over 5 Å away moves by over 0.4 Å between the ends, so the energies may include a change in the stack itself.", "HSE06": 1.46, "HISS": 1.65, "r²SCAN": 1.36, "r²SCAN+rVV10": 1.34, "RPBE": 1.3}, {"member": "HF", "note": "The step is Si–Si + HF → Si–F + H–Si. In HSE06 and r²SCAN an atom over 5 Å away moves by over 0.4 Å between the ends, so the energies may include a change in the stack itself.", "HSE06": 1.91, "HISS": 2.17, "r²SCAN": 1.92, "r²SCAN+rVV10": 1.91, "RPBE": 1.6}, {"member": "H₂", "note": "The step is Si–Si + H₂ → Si–H + H–Si. In HSE06 and r²SCAN an atom over 5 Å away moves by over 0.4 Å between the ends, so the energies may include a change in the stack itself. In r²SCAN another route's start, with the reactants placed otherwise, lies 0.14 eV under this one's, so the barrier from there is that much higher.", "HSE06": 1.9, "HISS": 2.16, "r²SCAN": 1.79, "r²SCAN+rVV10": 1.77, "RPBE": 1.68}, {"member": "H₂O", "note": "The step is Si–Si + H₂O → Si–OH + H–Si. In HSE06 and r²SCAN an atom over 5 Å away moves by over 0.4 Å between the ends, so the energies may include a change in the stack itself.", "HSE06": 1.3, "HISS": 1.51, "r²SCAN": 1.36, "r²SCAN+rVV10": 1.33, "RPBE": 1.14}, {"member": "H₂S", "note": "The step is Si–Si + H₂S → Si–SH + H–Si. In HSE06 and r²SCAN an atom over 5 Å away moves by over 0.4 Å between the ends, so the energies may include a change in the stack itself.", "HSE06": 1.74, "HISS": 1.96, "r²SCAN": 1.65, "r²SCAN+rVV10": 1.63, "RPBE": 1.55}, {"member": "NH₃", "note": "The step is Si–Si + NH₃ → Si–NH₂ + H–Si. In HSE06 and r²SCAN the step between the relaxed ends differs from its name, as Si161–N258 also breaks and Si153–N258 also forms. In HSE06 and r²SCAN an atom over 5 Å away moves by over 0.4 Å between the ends, so the energies may include a change in the stack itself.", "HSE06": 0.84, "HISS": 0.95, "r²SCAN": 0.82, "r²SCAN+rVV10": 0.81, "RPBE": 0.74}], "agreement": {"margin": 0.05, "all methods": {"on_each_member's_sign": {"agree": 7, "disagree": 0}, "on_each_pair's_order": {"agree": 18, "disagree": 1, "too_close_to_tell": 2}}, "HISS against HSE06": {"on_each_member's_sign": {"agree": 7, "disagree": 0}, "on_each_pair's_order": {"agree": 20, "disagree": 0, "too_close_to_tell": 1}, "mean_difference": 0.2, "mean_absolute_difference_as_percent_of_the_mean_size": 13.6, "mean_absolute_difference_in_changes_between_members_as_percent_of_their_mean_size": 13.6}, "r²SCAN against HSE06": {"on_each_member's_sign": {"agree": 7, "disagree": 0}, "on_each_pair's_order": {"agree": 19, "disagree": 0, "too_close_to_tell": 2}, "mean_difference": -0.0543, "mean_absolute_difference_as_percent_of_the_mean_size": 5.0, "mean_absolute_difference_in_changes_between_members_as_percent_of_their_mean_size": 17.3}, "r²SCAN+rVV10 against HSE06": {"on_each_member's_sign": {"agree": 6, "disagree": 0}, "on_each_pair's_order": {"agree": 13, "disagree": 0, "too_close_to_tell": 2}, "mean_difference": -0.06, "mean_absolute_difference_as_percent_of_the_mean_size": 4.6, "mean_absolute_difference_in_changes_between_members_as_percent_of_their_mean_size": 16.7}, "RPBE against HSE06": {"on_each_member's_sign": {"agree": 6, "disagree": 0}, "on_each_pair's_order": {"agree": 13, "disagree": 0, "too_close_to_tell": 2}, "mean_difference": -0.19, "mean_absolute_difference_as_percent_of_the_mean_size": 12.5, "mean_absolute_difference_in_changes_between_members_as_percent_of_their_mean_size": 17.0}}}, {"quantity": "the reaction energy, in eV", "methods_and_checks": [{"for": ["H that leaves"], "about": "Plane-wave PAW DFT, with waves that fade out about a cutoff of 510 eV and end at 561, the one k-point (¼, ¼, ¼) and 0.01 eV of Gaussian smearing. A learned potential proposed each route, and r²SCAN and HSE06 each relaxed its ends and its elastic band, unless a member's note says otherwise. The other hybrids are single points on HSE06's path, and the other functionals on r²SCAN's. Each member has its own lowest route, so the partner atoms can differ, as well as what the series changes. A route has a start and an end. Each is this route's own local minimum, with the reactants or the products side by side, and their lowest form can lie well under it. Against 10 measured activation energies of H₂'s reaction with dangling bonds and of the H's loss, with zero-point terms, HSE06 was 0.35 eV off on average (16% of their size). That missed our marks, but beat predicting no change between like cases. The others' mean misses were: HISS 0.36 eV (17%), r²SCAN 0.39 eV (18%). At the Si and Ge of a channel, its barriers counted from H₂ in the gas were on average 0.33 eV too low (21%), and its energies to free an H atom 0.48 eV too high (18%). Some of the measured barriers count from H₂ dissolved in the oxide, which could move that first error by 0.1 eV (6%) either way. Those are all in Si, SiGe, SiC or SiO₂, and no other material's, passivant's or step's energy was checked."}, {"for": ["HCl", "HF", "H₂", "H₂O", "H₂S", "NH₃"], "about": "Plane-wave PAW DFT, with waves that fade out about a cutoff of 510 eV and end at 561, the one k-point (¼, ¼, ¼) and 0.01 eV of Gaussian smearing. A learned potential proposed each route, and r²SCAN and HSE06 each relaxed its ends and its elastic band, unless a member's note says otherwise. The other hybrids are single points on HSE06's path, and the other functionals on r²SCAN's. Each member has its own lowest route, so the partner atoms can differ, as well as what the series changes. A route has a start and an end. Each is this route's own local minimum, with the reactants or the products side by side, and their lowest form can lie well under it. A site alone was relaxed once from the clean stack's structure, with no search for lower forms. Against 10 measured activation energies of H₂'s reaction with dangling bonds and of the H's loss, with zero-point terms, HSE06 was 0.35 eV off on average (16% of their size). That missed our marks, but beat predicting no change between like cases. The others' mean misses were: HISS 0.36 eV (17%), r²SCAN 0.39 eV (18%). At the Si and Ge of a channel, its barriers counted from H₂ in the gas were on average 0.33 eV too low (21%), and its energies to free an H atom 0.48 eV too high (18%). Some of the measured barriers count from H₂ dissolved in the oxide, which could move that first error by 0.1 eV (6%) either way. Those are all in Si, SiGe, SiC or SiO₂, and no other material's, passivant's or step's energy was checked."}], "members": [{"member": "H that leaves", "note": "The step is Si–H–Si → Si–Si + H on a nearby anion, in a cell of charge +1.", "HSE06": 0.51, "HISS": 0.58, "r²SCAN": 0.66}, {"member": "HCl", "note": "The step is Si–Si + HCl → Si–Cl + H–Si. In HSE06 and r²SCAN an atom over 5 Å away moves by over 0.4 Å between the ends, so the energies may include a change in the stack itself.", "HSE06": 0.08, "HISS": 0.01, "r²SCAN": -0.02, "r²SCAN+rVV10": -0.04, "RPBE": 0.2}, {"member": "HF", "note": "The step is Si–Si + HF → Si–F + H–Si. In HSE06 and r²SCAN an atom over 5 Å away moves by over 0.4 Å between the ends, so the energies may include a change in the stack itself.", "HSE06": -0.3, "HISS": -0.41, "r²SCAN": -0.43, "r²SCAN+rVV10": -0.43, "RPBE": -0.22}, {"member": "H₂", "note": "The step is Si–Si + H₂ → Si–H + H–Si. In HSE06 and r²SCAN an atom over 5 Å away moves by over 0.4 Å between the ends, so the energies may include a change in the stack itself. In r²SCAN another route's start, with the reactants placed otherwise, lies 0.14 eV under this one's, so the barrier from there is that much higher.", "HSE06": 0.26, "HISS": 0.19, "r²SCAN": 0.29, "r²SCAN+rVV10": 0.3, "RPBE": 0.34}, {"member": "H₂O", "note": "The step is Si–Si + H₂O → Si–OH + H–Si. In HSE06 and r²SCAN an atom over 5 Å away moves by over 0.4 Å between the ends, so the energies may include a change in the stack itself.", "HSE06": 0.05, "HISS": -0.03, "r²SCAN": -0.07, "r²SCAN+rVV10": -0.07, "RPBE": 0.08}, {"member": "H₂S", "note": "The step is Si–Si + H₂S → Si–SH + H–Si. In HSE06 and r²SCAN an atom over 5 Å away moves by over 0.4 Å between the ends, so the energies may include a change in the stack itself.", "HSE06": -0.55, "HISS": -0.62, "r²SCAN": -0.55, "r²SCAN+rVV10": -0.53, "RPBE": -0.51}, {"member": "NH₃", "note": "The step is Si–Si + NH₃ → Si–NH₂ + H–Si. In HSE06 and r²SCAN the step between the relaxed ends differs from its name, as Si161–N258 also breaks and Si153–N258 also forms. In HSE06 and r²SCAN an atom over 5 Å away moves by over 0.4 Å between the ends, so the energies may include a change in the stack itself.", "HSE06": 0.47, "HISS": 0.44, "r²SCAN": 0.36, "r²SCAN+rVV10": 0.35, "RPBE": 0.4}], "agreement": {"margin": 0.05, "all methods": {"on_each_member's_sign": {"agree": 5, "disagree": 1, "too_close_to_tell": 1}, "on_each_pair's_order": {"agree": 18, "disagree": 0, "too_close_to_tell": 3}}, "HISS against HSE06": {"on_each_member's_sign": {"agree": 5, "disagree": 0, "too_close_to_tell": 2}, "on_each_pair's_order": {"agree": 19, "disagree": 0, "too_close_to_tell": 2}, "mean_difference": -0.0514, "mean_absolute_difference_as_percent_of_the_mean_size": 22.5, "mean_absolute_difference_in_changes_between_members_as_percent_of_their_mean_size": 13.0}, "r²SCAN against HSE06": {"on_each_member's_sign": {"agree": 5, "disagree": 0, "too_close_to_tell": 2}, "on_each_pair's_order": {"agree": 19, "disagree": 0, "too_close_to_tell": 2}, "mean_difference": -0.04, "mean_absolute_difference_as_percent_of_the_mean_size": 28.8, "mean_absolute_difference_in_changes_between_members_as_percent_of_their_mean_size": 25.4}, "r²SCAN+rVV10 against HSE06": {"on_each_member's_sign": {"agree": 4, "disagree": 0, "too_close_to_tell": 2}, "on_each_pair's_order": {"agree": 13, "disagree": 0, "too_close_to_tell": 2}, "mean_difference": -0.0717, "mean_absolute_difference_as_percent_of_the_mean_size": 32.2, "mean_absolute_difference_in_changes_between_members_as_percent_of_their_mean_size": 18.6}, "RPBE against HSE06": {"on_each_member's_sign": {"agree": 5, "disagree": 0, "too_close_to_tell": 1}, "on_each_pair's_order": {"agree": 14, "disagree": 0, "too_close_to_tell": 1}, "mean_difference": 0.0467, "mean_absolute_difference_as_percent_of_the_mean_size": 24.6, "mean_absolute_difference_in_changes_between_members_as_percent_of_their_mean_size": 16.7}}}, {"quantity": "the top's height over the separated reactants, with the site neutral, any molecule in the gas and any carrier at the band edge of Si, in eV", "methods_and_checks": ["Plane-wave PAW DFT, with waves that fade out about a cutoff of 510 eV and end at 561, the one k-point (¼, ¼, ¼) and 0.01 eV of Gaussian smearing. A learned potential proposed each route, and r²SCAN and HSE06 each relaxed its ends and its elastic band, unless a member's note says otherwise. The other hybrids are single points on HSE06's path, and the other functionals on r²SCAN's. Each member has its own lowest route, so the partner atoms can differ, as well as what the series changes. A route has a start and an end. Each is this route's own local minimum, with the reactants or the products side by side, and their lowest form can lie well under it. A site alone was relaxed once from the clean stack's structure, with no search for lower forms. Against 10 measured activation energies of H₂'s reaction with dangling bonds and of the H's loss, with zero-point terms, HSE06 was 0.35 eV off on average (16% of their size). That missed our marks, but beat predicting no change between like cases. The others' mean misses were: HISS 0.36 eV (17%), r²SCAN 0.39 eV (18%). At the Si and Ge of a channel, its barriers counted from H₂ in the gas were on average 0.33 eV too low (21%), and its energies to free an H atom 0.48 eV too high (18%). Some of the measured barriers count from H₂ dissolved in the oxide, which could move that first error by 0.1 eV (6%) either way. Those are all in Si, SiGe, SiC or SiO₂, and no other material's, passivant's or step's energy was checked."], "members": [{"member": "HCl", "note": "The step is Si–Si + HCl → Si–Cl + H–Si. In HSE06 and r²SCAN an atom over 5 Å away moves by over 0.4 Å between the ends, so the energies may include a change in the stack itself.", "HSE06": 1.68, "HISS": 1.74, "r²SCAN": 1.27, "r²SCAN+rVV10": 0.96, "RPBE": 2.03}, {"member": "HF", "note": "The step is Si–Si + HF → Si–F + H–Si. In HSE06 and r²SCAN an atom over 5 Å away moves by over 0.4 Å between the ends, so the energies may include a change in the stack itself.", "HSE06": 1.52, "HISS": 1.63, "r²SCAN": 1.19, "r²SCAN+rVV10": 1.03, "RPBE": 1.62}, {"member": "H₂", "note": "The step is Si–Si + H₂ → Si–H + H–Si. In HSE06 and r²SCAN an atom over 5 Å away moves by over 0.4 Å between the ends, so the energies may include a change in the stack itself. In r²SCAN another route's start, with the reactants placed otherwise, lies 0.14 eV under this one's, so the barrier from there is that much higher.", "HSE06": 2.34, "HISS": 2.5, "r²SCAN": 2.19, "r²SCAN+rVV10": 2.09, "RPBE": 2.44}, {"member": "H₂O", "note": "The step is Si–Si + H₂O → Si–OH + H–Si. In HSE06 and r²SCAN an atom over 5 Å away moves by over 0.4 Å between the ends, so the energies may include a change in the stack itself.", "HSE06": 1.4, "HISS": 1.47, "r²SCAN": 1.1, "r²SCAN+rVV10": 0.87, "RPBE": 1.71}, {"member": "H₂S", "note": "The step is Si–Si + H₂S → Si–SH + H–Si. In HSE06 and r²SCAN an atom over 5 Å away moves by over 0.4 Å between the ends, so the energies may include a change in the stack itself.", "HSE06": 2.34, "HISS": 2.46, "r²SCAN": 1.95, "r²SCAN+rVV10": 1.59, "RPBE": 2.73}, {"member": "NH₃", "note": "The step is Si–Si + NH₃ → Si–NH₂ + H–Si. In HSE06 and r²SCAN the step between the relaxed ends differs from its name, as Si161–N258 also breaks and Si153–N258 also forms. In HSE06 and r²SCAN an atom over 5 Å away moves by over 0.4 Å between the ends, so the energies may include a change in the stack itself.", "HSE06": 1.4, "HISS": 1.42, "r²SCAN": 1.07, "r²SCAN+rVV10": 0.8, "RPBE": 1.82}], "agreement": {"margin": 0.05, "all methods": {"on_each_member's_sign": {"agree": 6, "disagree": 0}, "on_each_pair's_order": {"agree": 10, "disagree": 5}}, "HISS against HSE06": {"on_each_member's_sign": {"agree": 6, "disagree": 0}, "on_each_pair's_order": {"agree": 13, "disagree": 0, "too_close_to_tell": 2}, "mean_difference": 0.09, "mean_absolute_difference_as_percent_of_the_mean_size": 5.1, "mean_absolute_difference_in_changes_between_members_as_percent_of_their_mean_size": 12.0}, "r²SCAN against HSE06": {"on_each_member's_sign": {"agree": 6, "disagree": 0}, "on_each_pair's_order": {"agree": 13, "disagree": 0, "too_close_to_tell": 2}, "mean_difference": -0.318, "mean_absolute_difference_as_percent_of_the_mean_size": 17.9, "mean_absolute_difference_in_changes_between_members_as_percent_of_their_mean_size": 20.4}, "r²SCAN+rVV10 against HSE06": {"on_each_member's_sign": {"agree": 6, "disagree": 0}, "on_each_pair's_order": {"agree": 12, "disagree": 1, "too_close_to_tell": 2}, "mean_difference": -0.557, "mean_absolute_difference_as_percent_of_the_mean_size": 31.3, "mean_absolute_difference_in_changes_between_members_as_percent_of_their_mean_size": 42.4}, "RPBE against HSE06": {"on_each_member's_sign": {"agree": 6, "disagree": 0}, "on_each_pair's_order": {"agree": 11, "disagree": 2, "too_close_to_tell": 2}, "mean_difference": 0.278, "mean_absolute_difference_as_percent_of_the_mean_size": 15.6, "mean_absolute_difference_in_changes_between_members_as_percent_of_their_mean_size": 32.7}}}]}